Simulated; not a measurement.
{"formula": "Zr3Te4", "space_group": "C2/m", "property": "surface energy and work function", "of": {"face": "(2 0 -1)", "termination": "Te, with Te at 0.45 Å and Zr at 0.74 Å beneath it as cut"}, "method": {"name": "r²SCAN+rVV10 on a slab", "program": "dft", "known_error": "In our r²SCAN tests, work functions were 0.2 eV too low on average and up to 0.7 (37 faces of 16 crystals), and five elements' mean surface energies within 21% of measurement; compounds' are untested."}, "notes": ["The surface stress is rough: in our test on one face of a metal, it went from 0.8 to 1.9 N/m with the mesh and the thickness.", "The cut breaks 6.7 Zr–Te (3.13 Å) bonds per nm², for the two new faces together.", "The slab is bare and stoichiometric. A learned potential (PET-OMat) chose its cut and starting positions, from which r²SCAN+rVV10 relaxed it. A reconstruction may have been missed, and no other thickness was tried.", "The values leave out spin–orbit coupling."], "caution": "The crystal's structure or ground state is in some doubt; see the notes after the results.", "values": {"surface_energy_J_per_m2": 0.41, "work_function_eV": 4.1, "tensile_surface_stress_averaged_over_directions_N_per_m": 0.5, "outer_atoms_move_out_from_slab_middle_A": {"Te": -0.01}}, "structure": {"cell": {"a": 15.134, "b": 3.926, "c": 7.294, "beta": 118.45}, "sites": [["Zr", "2a", 0, 0, 0], ["Zr", "4i", 0.2494, 0, 0.3022], ["Te", "4i", 0.1031, 0, 0.449], ["Te", "4i", 0.3643, 0, 0.0412]], "relaxed_in": "r²SCAN+rVV10", "starting_structure": "a guess, made by putting other elements into another crystal's structure, and relaxing or resizing it with learned potentials", "slab": {"atoms": 14, "thickness_A": 12.8, "surface_cell": {"a": 3.93, "b": 7.86, "gamma": 75.5}}}, "ground_state": {"method": "r²SCAN+rVV10", "program": "dft", "energy_above_hull_meV_per_atom": 14, "magnetic_order": "none"}, "notes_on_the_results": {"notes": ["The remaining notes are on the crystal's structure and ground state.", "Another structure of this formula, one built by analogy with a form of Hf₃Te₄, in space group P6_3/m, lies 13 meV per atom below the crystal."]}, "run_times": {"this_property": ["The learned potential PET-OMat, first guess at the structure, which DFT may not use (7 atoms): 4 s on 4 vCPUs (AMD EPYC).", "The learned potential PET-OMat, screening and relaxations of candidate slabs, 3 runs (at most 112 atoms): from 90 s (1 face) to 3.4 min (15 faces) on 16 vCPUs, summing to 7.1 min.", "r²SCAN+rVV10 relaxation in a fixed cell, 4 runs (cell with vacuum): from 33 s (14 atoms, 50 k-points, 5 steps) to 2.5 min (28 atoms, 30 k-points, 6 steps) on 16 vCPUs (Intel Xeon), summing to 6.8 min.", "r²SCAN+rVV10 single point, 7 runs: from 37 s (7 atoms, 1,078 k-points) to 2.0 min (28 atoms, 70 k-points, cell with vacuum) on 16 vCPUs (Intel Xeon), summing to 8.1 min.", "Together these used 5.9 vCPU-hours.", "These runs were for 4 cuts of its faces together."]}}